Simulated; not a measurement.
{"formula": "PtGeSe", "space_group": "P2_13", "property": "relaxed structure and formation energy", "method": {"name": "r²SCAN", "program": "our DFT code", "known_error": "On compounds other than oxides and halides in our tests, it missed measured formation enthalpies by 0.06 eV per atom and volumes by 1.6% on average. Its competing phases and elements may have used any of our builds. Put on one zero, their energies agreed within 0.13 meV per atom in nine of ten, but about one magnetic run in fifty ended in another state."}, "notes": ["A learned potential took the relaxation's first steps, and DFT finished it. No distortion of lower symmetry was looked for, except any that an order of spins or orbitals brings, so the crystal may be unstable against one.", "The values with spin–orbit coupling rest on a further run, with no atom moved. All the others leave it out. In our tests on six compounds, our DFT code and VASP differed by 0.01 eV per atom on average in the coupling's effect on the formation energy.", "The hull is built from a list of measured and predicted phases of these elements, in the same method. Most of those were relaxed by a learned potential and then loosely by DFT, which in a few left the potential's cell as it was.", "In our tests the cohesive energies of 22 transition metals missed by 0.4 eV per atom on average, and a compound carries its elements' errors in proportion.", "The formation energy is relative to fcc Pt, diamond Ge and trigonal Se."], "structure": {"cell": {"a": 6.061}, "sites": [["Pt", "4a", 0.0082, 0.0082, 0.0082], ["Ge", "4a", 0.6169, 0.6169, 0.6169], ["Se", "4a", 0.3818, 0.3818, 0.3818]], "relaxed_in": "r²SCAN", "before_relaxation": {"source": "a guess, made by putting other elements into another crystal's structure, and relaxing or resizing it with learned potentials", "space_group": "P2_13", "cell": {"a": 6.069}, "sites": [["Pt", "4a", 0.0084, 0.0084, 0.0084], ["Ge", "4a", 0.6178, 0.6178, 0.6178], ["Se", "4a", 0.3834, 0.3834, 0.3834]]}}, "values": {"formation_energy_eV_per_atom": -0.595, "energy_above_hull_meV_per_atom": 22, "cohesive_energy_eV_per_atom": 4.62, "band_gap_eV": 0.81, "gap_is_direct": false, "least_direct_gap_eV": 1.3, "density_g_per_cm3": 10.34, "volume_Å3_per_atom": 18.56, "magnetic_order": "none", "formation_energy_with_spin_orbit_eV_per_atom": -0.581, "band_gap_with_spin_orbit_eV": 0.81, "least_direct_gap_with_spin_orbit_eV": 1.27, "dimensions_of_bonding": 3, "is_polar": false, "nearest_neighbours_Å": {"Ge–Se": 2.47, "Pt–Ge": 2.48}, "neighbours": {"Pt": "3 Ge at 2.48 Å and 3 Se at 2.57 Å", "Ge": "1 Se at 2.47 Å and 3 Pt at 2.48 Å [6 more Se at 3.42 to 3.44 Å]", "Se": "1 Ge at 2.47 Å and 3 Pt at 2.57 Å"}, "shortest_distances_of_other_pairs_Å": {"Ge–Ge": 3.71}, "lowest_mixture_of_other_formulas": [{"formula": "PtGe", "space_group": "Pnma", "share_of_atoms": 0.5, "formation_energy_eV_per_atom": -0.471, "structure_is_from": "the Materials Project"}, {"formula": "GeSe2", "space_group": "P2_1/c", "share_of_atoms": 0.25, "formation_energy_eV_per_atom": -0.317, "structure_is_from": "the Materials Project"}, {"formula": "PtSe2", "space_group": "P-3m1", "share_of_atoms": 0.25, "formation_energy_eV_per_atom": -0.458, "structure_is_from": "the Materials Project"}], "energy_above_that_mixture_meV_per_atom": -166}, "measured": ["Measured on GePtSe (Pca21): density 10.57 g/cm³ (X-ray density).", "Measured on PtGeSe (orthorhombic, Pca21): density 10.52 g/cm³ (X-ray density).", "Measured on GePtSe (Pca21): volume 18.24 Å³/atom (diffraction)."], "notes_on_the_results": {"notes": ["Through its 3 Se, Pt shares corners with 6 Pt (Pt–Se–Pt 116°). That count leaves out Ge.", "The crystal lies 22 meV per atom above another structure of this formula, a measured one (COD 2106920) in space group Pca2_1. That structure has a formation energy of −0.617 eV per atom and 18.6 Å³ per atom, and is listed with 12 atoms in its primitive cell. On its own mesh of k-points, that structure's gap is 0.7 eV in r²SCAN (a full calculation, which looks between those k-points, may find it up to 1 eV narrower, or closed).", "The relaxed crystal is itself among the listed phases, one built by analogy with a form of PtGeTe.", "No moments survive from a start with parallel spins.", "The band gap is indirect, from a point near k = (0.39, 0, 0.35) to a point near k = (0.44, 0.44, 0.44). The least direct gap lies at a point near k = (0.32, 0, 0.26). Here k is in the reciprocal axes of the conventional cell.", "At its size, the gap in r²SCAN is typically 20 to 40% too narrow, by our tests, and can be under half the real one."]}, "run_times": {"relaxation_and_ground_state": ["The learned potential PET-MAD, first guess at the structure, which DFT may not use (12 atoms): 10 s on 4 vCPUs (AMD EPYC).", "Our DFT code, r²SCAN single point, 4 runs (12 atoms): from 5 s (54 k-points) to 12 s (250 k-points) on 4 vCPUs (AMD EPYC), summing to 38 s.", "Our DFT code, r²SCAN relaxation (12 atoms, 5×5×5 k-mesh, 5 steps): 14 s on 4 vCPUs (AMD EPYC).", "Our DFT code, r²SCAN single point with band energies, 4 runs (12 atoms, 5×5×5 k-mesh): from 13 s (bands at 21 k-points) to 23 s (bands at 48 k-points) on 4 vCPUs (AMD EPYC), summing to 73 s.", "Our DFT code, r²SCAN+SOC single point with band energies, 2 runs (12 atoms, 54 k-points, bands at 12 k-points): 8 to 14 s each on 16 vCPUs (AMD EPYC).", "Together these used 15 vCPU-minutes."]}}